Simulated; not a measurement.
{"formula": "Y2PtAs2", "space_group": "P6_3mc", "property": "band gap", "method": {"name": "HSE06, without phonons or spin–orbit coupling, but for the values that name the coupling", "program": "dft", "known_error": "In our tests HSE06 closed several narrow gaps, of up to 0.3 eV, and an optical one of 0.75 eV. A zero can also be false where the real crystal has a lower symmetry."}, "structure": {"cell": {"a": 4.238, "c": 14.278}, "sites": [["Y", "2b", "1/3", "2/3", 0], ["Y", "2b", "1/3", "2/3", 0.2686], ["Pt", "2a", 0, 0, 0.1251], ["As", "2a", 0, 0, 0.385], ["As", "2b", "1/3", "2/3", 0.6422]], "relaxed_in": "r²SCAN", "starting_structure": "a calculated one, made by putting other elements into a structure from the Materials Project or the Crystallography Open Database and relaxing it with the learned potential PET-OMat"}, "values": {"band_gap_eV": 0.0, "band_gap_with_spin_orbit_eV": 0.0}, "ground_state": {"method": "r²SCAN", "program": "dft", "energy_above_hull_meV_per_atom": 32, "band_gap_eV": 0.0, "band_gap_with_spin_orbit_eV": 0.0, "magnetic_order": "none"}, "notes_on_the_results": {"notes": ["When HSE06 is made self-consistent with spin–orbit coupling, there is still no gap."]}, "run_times": {"this_property": ["HSE06 single point with band energies (10 atoms, 98 k-points, bands at 5 k-points): 66 s on 16 vCPUs (AMD EPYC).", "r²SCAN+SOC single point with band energies (10 atoms, 192 k-points, with a search for the band edges over many further k-points): 23 s on 16 vCPUs (AMD EPYC).", "HSE06+SOC single point with band energies (10 atoms, 98 k-points, bands at 2 k-points): 5.1 min on 32 vCPUs (AMD EPYC).", "Together these used 3.1 vCPU-hours."]}}